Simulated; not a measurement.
{"formula": "FeP2O6", "space_group": "C2/c", "property": "orbital make-up of the electronic states", "method": {"name": "r²SCAN+U (U = 2.5 eV on Fe), with Löwdin's projections of the states", "program": "our DFT code", "known_error": "In our tests on eleven compounds of Cr to Ni, VASP's U, which acts on other orbitals than our DFT code's, gave the d states 1 to 9 points more of the valence edge, in one made the lowest empty state another band's, and moved the d states' centre up by up to 0.4 eV and the anion's p down by up to 0.6 in the five where those were compared, while another choice of orbitals often changes a share by 10 to 60% of itself."}, "notes": ["Our DFT code projects the states on free atoms' orbitals, made orthogonal by Löwdin's method, and our own script averages over energy, so counts and shares are approximate.", "A shell's centre is the mean energy of the middle 80% of its filled states, over all its element's atoms, and its marks are the means around their 10% and 90% points. Its count includes its share of the bonds, so a formally empty shell has one too.", "Energies are from the valence-band top, and states are counted down to −12 eV. A shell may have gaps between its marks, so its centre is a mean and needn't be a level. Weight in a distant band can pull a mark far out, and the centre too.", "The U lowers the filled states of the shell that it acts on and raises the empty ones, so these figures depend on its size.", "The shares of the highest filled and the lowest empty state are means over any states that are degenerate with them. Those within 0.3 eV can differ, since a flatter band nearby can outweigh that state.", "The rest of the states lies in shells that aren't named, such as most elements' outer s, or in no orbital, as between the atoms. Most metals' empty p shells aren't projected on, so their neighbours' counts and shares take in part of that weight.", "The remaining notes are on the crystal's structure and ground state.", "In our tests on oxides, the gap in r²SCAN with a U missed measured ones by 0.5 eV on average, and was about as often too wide as too narrow.", "r²SCAN+U can choose the wrong magnetic order, or give one to a crystal that really has none."], "caution": "Some of these results are doubtful; see the notes after them.", "structure": {"cell": {"a": 11.972, "b": 8.397, "c": 9.97, "beta": 118.84}, "sites": [["Fe", "4c", 0.25, 0.25, 0], ["Fe", "4e", 0, 0.5501, 0.25], ["P", "8f", 0.0108, 0.2352, 0.4779], ["P", "8f", 0.1942, 0.0056, 0.6974], ["O", "8f", 0.0371, 0.3744, 0.4083], ["O", "8f", 0.0452, 0.2591, 0.9166], ["O", "8f", 0.0777, 0.113, 0.1548], ["O", "8f", 0.1401, 0.1362, 0.5644], ["O", "8f", 0.2029, 0.4197, 0.8187], ["O", "8f", 0.2273, 0.077, 0.8471]], "relaxed_in": "r²SCAN+U (U = 2.5 eV on Fe)", "starting_structure": "a measured one from the Crystallography Open Database"}, "values": {"filled_shells": {"Fe 3d": {"electrons_per_atom": 6.1, "centre_eV": -3.36, "lower_mark_eV": -6.5, "upper_mark_eV": -0.5}, "P 3p": {"electrons_per_atom": 0.9, "centre_eV": -7.27, "lower_mark_eV": -10.3, "upper_mark_eV": -3.8}, "O 2p": {"electrons_per_atom": 4.8, "centre_eV": -5.18, "lower_mark_eV": -8.3, "upper_mark_eV": -2.9}}, "shares_within_0.3_eV_of_the_valence_band_top_percent": {"Fe 3d": 93, "O 2p": 6, "the rest": 1}, "shares_within_0.3_eV_of_the_conduction_band_bottom_percent": {"Fe 3d": 94, "O 2p": 2, "P 3p": 1, "the rest": 2}, "shares_of_the_highest_filled_state_percent": {"Fe 3d": 94, "O 2p": 5, "the rest": 1}, "shares_of_the_lowest_empty_state_percent": {"Fe 3d": 91, "P 3p": 3, "O 2p": 3, "the rest": 4}}, "ground_state": {"method": "r²SCAN+U", "program": "our DFT code", "energy_above_hull_meV_per_atom": 0, "magnetic_order": "antiferromagnetic"}, "notes_on_the_results": {"notes": ["What a shell has below the lowest energy that is counted, as in the 2s bands of N, O and F, is left out, so its count can be short. That limit may run through a band here, so the marks and centres of P 3p may depend on it.", "The remaining notes are on the crystal's structure and ground state.", "The electrons with a U may settle in several states, and this is the lowest that a search found in this cell."]}, "run_times": {"this_property": ["Our DFT code, r²SCAN+U single point with density of states (72 atoms, 3×3×3 k-mesh, 252-point k-mesh for the density of states, spin-polarised): 7.7 min on 16 vCPUs (AMD EPYC)."]}}